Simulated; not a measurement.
{"formula": "Sn2As2Te5", "space_group": "P-3m1", "property": "Seebeck coefficient against doping and temperature", "of": {"carriers": "holes"}, "method": {"name": "Boltzmann equation at a constant relaxation time, on HSE06's bands with spin–orbit coupling, as our own script fitted them to its levels and r²SCAN's", "program": "The DFT code and BoltzTraP2 26.3.1", "known_error": "In our tests on five undoped semimetals at 300 K, it had the wrong sign in two, and missed the measured coefficients by 8 to 79 μV/K, while it gave another, Fe₂VAl, a false gap of about 1 eV. In later tests with the DFT code on ScAs and WSi₂, whose bands overlap by over 1 eV, it had the right signs, and missed their small coefficients by up to 7 μV/K. In our tests on 16 doped crystals with gaps under 1 eV in r²SCAN, it missed 66 measured coefficients by 20 μV/K in the median, and nine in ten by under 70."}, "notes": ["BoltzTraP2 interpolated the bands from 608 k-points that symmetry leaves distinct, and misses further points near the edges by about 4 meV.", "Each mass is that of one parabolic band with as many holes and the same conductivity or Seebeck coefficient. Those are of the holes alone, and count the undoped crystal's own among them.", "The values without an axis are for grains of all orientations side by side.", "While one sign of carrier conducts, the coefficient depends on how the relaxation time changes with energy, and not on its length. The second set of values has scattering in proportion to the density of states, which in doped crystals missed measurements by more, nearly always falling short, and sometimes had the wrong sign.", "The highest power factor is sought among the dopings of 10¹⁷ to 10²¹ per cm³ that give the coefficient the carriers' own sign, and leave the Fermi level within 0.5 eV of the gap.", "Doping only moves the Fermi level in the static crystal's bands, which is crude at 10²¹ per cm³. Phonon drag and polarons are left out, and whether the crystal can be so doped or so heated isn't calculated.", "The remaining notes are on the crystal's structure and ground state.", "With spin–orbit coupling a gap in r²SCAN+rVV10 is usually too narrow, so it needn't be nearer the real one than the gap without."], "caution": "Some of these results are doubtful; see the notes after them.", "values": {"net_doping_per_cm3": [1e+18, 1e+19, 1e+20, 1e+21], "seebeck_coefficient_microvolt_per_K": {"300 K": [341, 269, 104, 35], "600 K": [80, 164, 168, 62], "900 K": [31, 57, 166, 88]}, "seebeck_coefficient_with_scattering_by_density_of_states_microvolt_per_K": {"300 K": [113, 181, 57, -2], "600 K": [4, 64, 105, 5], "900 K": [-6, 8, 85, 20]}, "seebeck_coefficient_by_axis_microvolt_per_K": {"a": {"300 K": [335, 268, 101, 29], "600 K": [66, 152, 161, 52], "900 K": [16, 41, 152, 77]}, "c": {"300 K": [372, 273, 117, 51], "600 K": [163, 231, 201, 87], "900 K": [108, 134, 221, 114]}}, "conductivity_over_relaxation_time_1e18_per_ohm_m_s": {"300 K": [0.32, 2.2, 17, 72], "600 K": [2.6, 3.1, 13, 69], "900 K": [7.5, 7.6, 13, 64]}, "conductivity_over_relaxation_time_by_axis_1e18_per_ohm_m_s": {"a": {"300 K": [0.41, 2.8, 21, 78], "600 K": [3.4, 4.0, 16, 74], "900 K": [9.4, 9.5, 15, 69]}, "c": {"300 K": [0.14, 1.0, 7.7, 61], "600 K": [1.1, 1.4, 7.0, 59], "900 K": [3.7, 3.9, 7.5, 56]}}, "undoped_seebeck_coefficient_microvolt_per_K": {"300 K": 160, "600 K": 67, "900 K": 29}, "undoped_seebeck_coefficient_with_scattering_by_density_of_states_microvolt_per_K": {"300 K": -70, "600 K": -3, "900 K": -7}, "undoped_seebeck_coefficient_by_axis_microvolt_per_K": {"a": {"300 K": 147, "600 K": 53, "900 K": 13}, "c": {"300 K": 242, "600 K": 151, "900 K": 105}}, "undoped_conductivity_over_relaxation_time_1e18_per_ohm_m_s": {"300 K": 0.2, "600 K": 2.6, "900 K": 7.5}, "undoped_conductivity_over_relaxation_time_by_axis_1e18_per_ohm_m_s": {"a": {"300 K": 0.27, "600 K": 3.4, "900 K": 9.4}, "c": {"300 K": 0.081, "600 K": 1.1, "900 K": 3.7}}, "undoped_carriers_of_each_sign_per_cm3": {"300 K": 5.6e+17, "600 K": 1e+19, "900 K": 3.7e+19}, "fermi_level_below_the_valence_band_top_eV": {"300 K": [-0.06, -0.01, 0.08, 0.3], "600 K": [-0.09, -0.07, 0.04, 0.28], "900 K": [-0.1, -0.09, 0.0, 0.26]}, "conductivity_mass_in_electron_masses": {"300 K": [0.12, 0.13, 0.17, 0.39], "600 K": [0.19, 0.19, 0.22, 0.41], "900 K": [0.26, 0.26, 0.27, 0.44]}, "seebeck_mass_in_electron_masses": {"300 K": [0.79, 0.81, 0.81, 1.2], "600 K": [0.82, 0.82, 0.82, 1.1], "900 K": [0.87, 0.87, 0.88, 1.0]}, "highest_power_factor_over_relaxation_time_1e10_W_per_m_K2_s": {"300 K": 22, "600 K": 37, "900 K": 55}, "doping_at_that_power_factor_per_cm3": {"300 K": 4e+19, "600 K": 1e+20, "900 K": 4e+20}, "seebeck_coefficient_at_that_power_factor_microvolt_per_K": {"300 K": 163, "600 K": 158, "900 K": 128}, "gap_of_these_bands_eV": 0.13}, "structure": {"cell": {"a": 4.239, "c": 17.031}, "sites": [["Sn", "2d", "1/3", "2/3", 0.1148], ["As", "2c", 0, 0, 0.3325], ["Te", "1a", 0, 0, 0], ["Te", "2d", "1/3", "2/3", 0.419], ["Te", "2d", "1/3", "2/3", 0.7739]], "relaxed_in": "r²SCAN+rVV10", "starting_structure": "a calculated one, made by putting other elements into a structure from the Materials Project or the Crystallography Open Database and relaxing it with the learned potential PET-OMat"}, "ground_state": {"method": "r²SCAN+rVV10", "program": "dft", "energy_above_hull_meV_per_atom": 34, "magnetic_order": "none"}, "notes_on_the_results": {"notes": ["The bands are r²SCAN's, corrected by a fit to HSE06's own levels at 46 k-points. Near the edges the fit misses a point that is left out of it by about 16 meV, on average.", "The bands have a gap of 0.13 eV, against next to no gap or overlap in r²SCAN with spin–orbit coupling. A narrow gap or an overlap can change much with the method, and these results with it. HSE06 was made self-consistent on a thin k-mesh, which can widen a narrow gap by about 0.05 eV.", "Within 0.3 eV of their top, the valence bands have maxima at a point near k = (0.1, 0, 0.29) (6 valleys), at a point near k = (0, 0.06, 0.38) (6 valleys, 0.01 eV lower), at a point near k = (0.05, 0.05, 0) (6 valleys, 0.02 eV lower), at a point near k = (0, 0.19, 0.08) (6 valleys, 0.05 eV lower) and further off at other points. Here k is in the reciprocal axes of the conventional cell. Near the conduction band's bottom the fit misses one of HSE06's own levels by 50 meV. Valleys with a barrier of under 15 meV between them count as one.", "The undoped crystal's own electrons and holes change the coefficient by 10 μV/K or more up to 10¹⁸ per cm³ at 300 K, up to 10¹⁹ at 600 K and up to 10²⁰ at 900 K, and the second set's often at heavier doping and lower temperature too. Those values hang on the gap, and on giving electrons and holes the same relaxation time.", "The undoped values hang on the gap, and the coefficient above all on the assumption that electrons and holes have the same relaxation time. At 300, 600 and 900 K the two sets disagree even in its sign, so the bands alone don't settle it.", "The remaining notes are on the crystal's structure and ground state.", "In r²SCAN+rVV10, a gap as narrow as this crystal's is often half the real one, or less."]}, "run_times": {"this_property": ["r²SCAN single point, 2 runs (9 atoms): 8 s (36 k-points) and 14 s (225 k-points) on 4 vCPUs (AMD EPYC).", "r²SCAN single point with band energies, 2 runs (9 atoms, 144 k-points): 11 s (bands at 96 k-points) and 12 s (bands at 78 k-points) on 16 vCPUs (AMD EPYC).", "r²SCAN single point with band energies, 3 runs (9 atoms, 144 k-points): from 13 s to 25 s (both of those: bands at 51 k-points) on 4 vCPUs, summing to 53 s.", "r²SCAN+SOC single point with band energies, 10 runs (9 atoms, 98 k-points): from 6 s (bands at 4 k-points) to 43 s (bands at 106 k-points) on 16 vCPUs (AMD EPYC), summing to 4.3 min.", "Gaussian-process model of a hybrid's correction to the bands, 4 runs: 3 s each on 4 vCPUs (Intel Xeon), summing to 12 s.", "HSE06+SOC single point with band energies, 3 runs (9 atoms, 16 k-points, light settings): from 88 s (bands at 12 k-points) to 2.6 min (bands at 18 k-points) on 16 vCPUs (AMD EPYC), summing to 5.7 min.", "BoltzTraP2, band interpolation and Boltzmann transport (9 atoms, 8 bands, 608 irreducible k-points): 25 s on 4 vCPUs (Intel Xeon).", "BoltzTraP2, band interpolation and search for valleys (9 atoms, 8 bands, 608 irreducible k-points): 15 s on 4 vCPUs (Intel Xeon).", "Together these used 2.9 vCPU-hours."]}}